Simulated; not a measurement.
{"formula": "La4Bi4O3S8F", "space_group": "I-42m", "property": "plasma frequency and Fermi velocity", "method": {"name": "r²SCAN+rVV10", "program": "The DFT code and BoltzTraP2 26.3.1", "known_error": "In our tests on 28 metals, its plasma frequencies missed the measured ones by 13% in the median and were mostly too high, most of all in the magnets Fe and FeSn, at 1.7 and 2.6 times the measured."}, "notes": ["BoltzTraP2 interpolated the bands from 2436 irreducible k-points. The sums over the Fermi surface are at 300 K, without spin–orbit coupling. The plasma frequency is Drude's, unscreened. All electrons are taken to have one mean free path λ, which isn't calculated. Correlations that make electrons heavier are left out."], "caution": "Some of these results are doubtful; see the notes after them.", "values": {"plasma_frequency_eV": 2.87, "rms_fermi_velocity_1e5_m_per_s": 6.21, "resistivity_times_mean_free_path_1e-16_ohm_m2": 42.2, "lowest_plasma_frequency_eV": 0.15, "highest_plasma_frequency_eV": 3.52, "resistivity_times_mean_free_path_along_best_axis_1e-16_ohm_m2": 28.2, "resistivity_times_mean_free_path_along_worst_axis_1e-16_ohm_m2": null}, "structure": {"cell": {"a": 5.727, "c": 27.076}, "sites": [["La", "8i", 0.2396, 0.2396, 0.0489], ["Bi", "8i", 0.2492, 0.2492, 0.3115], ["O", "2a", 0, 0, 0], ["O", "4c", 0, 0.5, 0], ["S", "8i", 0.2461, 0.2461, 0.4057], ["S", "8i", 0.245, 0.245, 0.1916], ["F", "2b", 0, 0, 0.5]], "relaxed_in": "r²SCAN+rVV10", "starting_structure": "a calculated one from the Materials Project"}, "ground_state": {"method": "r²SCAN+rVV10", "program": "dft", "energy_above_hull_meV_per_atom": 2, "magnetic_order": "none"}, "notes_on_the_results": {"notes": ["The plasma frequency is 3.52 eV in the ab plane and 0.15 along c, with a root mean square of 2.87. On their own k-mesh, these sums have 0.18 states per eV and atom at the Fermi level.", "The resistivity times λ is 28.2 × 10⁻¹⁶ Ω m² in the ab plane and 7600 along c, with a harmonic mean of 42.2. A product of over 999 isn't given as a value, since it is only rough, and the k-mesh's noise can make it far too low.", "A plasma frequency under 0.2 eV may be mostly the k-mesh's noise.", "The remaining notes are on the crystal's structure and ground state.", "The ground state's Fermi level lies about 0.5 eV above a gap of about 1.1 eV, with 1 electron between them for every 20 atoms.", "Spin–orbit coupling takes the ground state's density of states at the Fermi level from 0.19 to 0.15 per eV per atom."]}, "run_times": {"this_property": ["r²SCAN+rVV10 single point with band energies, 12 runs (20 atoms, 100 k-points): from 19 s (bands at 30 k-points) to 3.0 min (bands at 1,218 k-points) on 16 vCPUs (AMD EPYC), summing to 18 min.", "BoltzTraP2, band interpolation and Boltzmann transport, 6 runs (20 atoms, 8 bands): from 4 s (30 irreducible k-points) to 49 s (2,436 irreducible k-points) on 4 vCPUs (AMD EPYC), summing to 76 s.", "Together these used 4.8 vCPU-hours."]}}